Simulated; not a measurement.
{"title": "A matched pair for the selective deposition of HfO₂: Hf(NEtMe)₄, with no inhibitor, on Cu(111) and on La₂O₃", "precursor": "Hf(NEtMe)₄ [tetrakis(ethylmethylamido)hafnium]", "series": ["Selective deposition: each precursor, with no inhibitor, on two surfaces. The first is bare Cu(111), and the second is hydroxylated hexagonal La₂O₃(0001), with 10.0 OH per nm²", "Selective deposition: Hf(NEtMe)₄ [tetrakis(ethylmethylamido)hafnium], with no inhibitor, on two surfaces. The first is bare Cu(111), and the second is each member in turn"], "method": "Plane-wave PAW DFT, on periodic slabs. Learned potentials quenched any glass and proposed the poses and paths, and r²SCAN+rVV10 refined the lowest, so it gives the structures, bond lengths and charges. The other functionals' energies are single points on those structures, with hybrids only where the slab has a gap. A lower pose or path may exist, and only a few sorts of first reaction were searched.", "known_errors": "Such calculations failed our test of whether they predict a measured selectivity. A kinetic rule, which we fixed beforehand, turned their energies into a call of growth on one surface, on the other, or with no selectivity. It was right for 22 of 50 published cases (44%), where always saying “no selectivity” is right for 25. Of the 25 selective cases it got 6 and had 3 backwards, and it called 9 of the other 25 selective. Where all the functionals agreed it was right for 19 of 38. On 24 further cases it got 11, as does that same guess. This tests the slabs, the energies and that rule together, and says nothing of any one energy's accuracy. The simpler comparisons of rates that are given here weren't tested themselves, and neither they nor the methods' agreement should be read as a forecast of whether or where a film grows. Each surface is one small, ideal patch, which is taken to stay as it is. A rate is that of the most reactive site that was found, however scarce, so a face with few such sites can seem as reactive as one with many. Steps, grain boundaries, dirt, later reactions, the precursor's decomposition in the gas and the growth of nuclei are left out, so a ratio of first steps' rates isn't a film's selectivity. This method's transition states missed our check against measurements: r²SCAN+rVV10 put 18 of 19, mostly of small molecules on silicon and metals, lower against the gas than experiments do, and was off by 0.38 eV on average (76% of their mean size, or 3.7 decades in a rate at 250 °C), and rev-vdW-DF2 by 0.30 eV (59%). A second check judged r²SCAN+rVV10's mean errors by pass marks that we fixed beforehand. Its measurements are mostly of small molecules, and its desorptions mostly of weakly bound ones, near 200 K. The 55 free-energy barriers to desorption from metals were 22% off, mostly too high, which passes, but is no better than guessing one value for all (rev-vdW-DF2 was 30% off, mostly too low, and misses). Without Au and Ag r²SCAN+rVV10's error is 32%, which would miss. The 31 on bare oxides and graphite were 18% off, which passes (rev-vdW-DF2 was 29% off, and misses). The 20 prefactors of desorption were 1.5 decades off, mostly too high, which only just passes, but is no better than guessing one value for all. The 16 free-energy barriers to a first reaction on metals were 26% off, mostly too low, which misses (rev-vdW-DF2 was 26% off, mostly too low, and misses). The 14 free-energy barriers to a layer's decomposition on metals were 51% off, mostly too high, which misses, and is no better than guessing one value for all (rev-vdW-DF2 was 50% off, and misses). The worst was four times too high, in a perfect layer that left its fragments no free site, and 3 more layers gave no value. The 10 chances that a precursor reacts at a collision were 4.2 decades off, too high in 8, which misses, and is no better than guessing one value for all (rev-vdW-DF2 was 4.0 decades off, too high in 8, and misses). About half of those references are our estimates from the dose that saturates a face, whereas the calculation is for its best site. The 12 chances that H₂ or CH₄ reacts at a collision with a metal were 1.6 decades off, too high in 12, which passes (rev-vdW-DF2 was 1.0 decades off, too high in 10, and passes). The 43 full layers' densities were 27% off, which misses. On metals the outcome was right for 42 of 43 molecules that react on heating, and 18 of 27 that leave whole, which misses. Another 5 of its slowest cases hadn't ended. No rate was checked for a precursor of Mo, Ru or Hf, on a native oxide, or for any precursor on a layer. The La₂O₃ slab isn't in its lowest form. The values here count from the slab as it was prepared, unless they say otherwise. We didn't test whether a state has taken a lower form.", "definitions": "Energies are electronic ones, in eV, with no zero-point term. A binding energy, a top and a reaction energy count from the surface and the molecule apart, and are negative where they lie lower. A reaction's top is its highest saddle, or what stands in for one, and its products may lie higher still. Its barrier is that top above the whole molecule's bound state, as it's given. No barrier was searched between that state and the gas or a path's start, so the desorption barrier is taken as the binding's size. A reaction's values are those of the site where its path was followed, and its product may lie lower at another. A table of the fastest reaction's rates takes each method's own fastest at each temperature. A star marks what is bound to the surface, and ·H a molecule or ligand that has taken up a hydrogen.", "rates": {"about": "Rates are by transition-state theory, from each named method's energies on r²SCAN+rVV10's structures, with a value for each temperature. The spread is the range of the methods' logarithms. rev-vdW-DF2 and optB88-vdW are close kin, so their agreement shows little. Gases are ideal, with their translation, rigid rotation, symmetry number and spin. Calculated vibrations are r²SCAN+rVV10's harmonic ones, of the whole molecule and of the surface's light atoms that it engages. A small imaginary one counts as real, and any under 50 cm⁻¹ is raised to that. Estimated vibrations come from a rule of ours, which turns a gas's rigid motions into soft vibrations and is fitted to calculated ones, so their prefactors are only typical ones. On 919 calculated states, most of them outside that fit, it misses the free energy's thermal part by 12% on average (about 13-fold in a rate at 280 °C), and by far more with bulky ligands, so it's shifted to match a like calculated state where there is one. Every site is taken to cover 0.2 nm², to match the calculated one, to ignore its neighbours and to trap each molecule that strikes it while it's empty. Desorption follows from that by detailed balance. “At once” marks a constant over kT/h, about 10¹³ s⁻¹, where this theory fails and no spread is given. A reaction's rate is how fast an unreacted site is converted for good, if that were its only reaction. A product can fall back until its by-product leaves, or until a further step uses it up, which is assumed to take a second. Only the time that a site spends unreacted is counted, so a rate can exceed that step's. An H atom that splits off an arriving molecule on a metal is assumed not to return. The rate includes the wait for a molecule, so it can't exceed the collisions, and methods that all reach that limit may still differ on the barrier. Tunnelling, other conformers and a weakly bound molecule's free gliding are left out, so the spread isn't the whole error. These are single steps on an ideal face, and not rates of growth.", "celsius": [150, 250, 350], "pressures_Pa": {"precursor": 10}}, "surfaces": {"Cu(111)": {"is": "bare Cu(111)", "work_function_eV": {"r²SCAN+rVV10": 4.94}}, "La₂O₃": {"is": "hydroxylated hexagonal La₂O₃(0001), with 10.0 OH per nm²", "note": "The ending has many forms. This is the lowest that a search found in this cell, and an adsorbate may bring about a lower one.", "slab's_band_edges_from_the_vacuum_eV": {"r²SCAN+rVV10": {"highest_filled": -4.61, "lowest_empty": -0.85}, "HSE06-D3(BJ)": {"highest_filled": -5.22, "lowest_empty": -0.83}}}}, "precursor_on_the_clean_surfaces": {"Cu(111)": {"cell": "1.48 nm², 108 atoms before the gas, 3×3 k-points and 510 eV", "whole_molecule": {"held_by": "3 bonds between its Hf and the face's Cu and 2 bonds between its N and the face's Cu", "shortest_distances_Å": {"its Hf to the face's Cu": 3.02, "its N to the face's Cu": 2.22}, "its_most_stretched_bond": "Hf–N, by 4%", "bader_charge_of_the_bound_molecule_e": 0.11, "binding_energy_eV": {"r²SCAN+rVV10": -1.93, "rev-vdW-DF2": -1.32, "optB88-vdW": -1.54, "spread": "0.61 eV (32%)"}, "vibrations": "calculated", "desorption": {"log10_prefactor_per_second_at_250_C": 21.7, "log10_rate_constant_per_second": {"r²SCAN+rVV10": [-0.3, 3.9, 6.7], "rev-vdW-DF2": [6.9, 9.7, 11.6], "optB88-vdW": [4.3, 7.7, 9.9], "spread": [7.2, 5.8, 4.9]}}}, "fastest_reaction_by_r²SCAN+rVV10_at_250_C": {"equation": "Hf(NEtMe)₄ → C₁₂H₃₁HfN₄* + H*, by C–H scission", "doubts": ["Some of these results are doubtful; see the notes after them."], "sort": "scission of one of its C–H bonds", "lengths_at_its_top_Å": {"C–H, parting": 1.64}, "bader_charge_of_the_gas's_atoms_at_its_end_e": 0.3, "barrier_eV": {"r²SCAN+rVV10": 0.6, "rev-vdW-DF2": 0.56, "optB88-vdW": 0.61, "spread": "0.05 eV (8%)"}, "reaction_energy_eV": {"r²SCAN+rVV10": -1.64, "rev-vdW-DF2": -1.05, "optB88-vdW": -1.23, "spread": "0.59 eV (36%)"}, "vibrations": "calculated and estimated", "log10_prefactor_per_second_at_250_C": 13.6, "notes_on_the_results": {"doubts": ["By r²SCAN+rVV10 at 250 °C its H could return within a second, so its rate holds only if that H is carried off."]}}, "other_reactions": [{"equation": "Hf(NEtMe)₄ → Hf(NEtMe)₃* + NEtMe*", "doubts": ["Some of these results are doubtful; see the notes after them."], "r²SCAN+rVV10": {"reaction_energy_eV": -2.09}, "notes_on_the_results": {"doubts": ["At 250 °C its product mostly falls back.", "Its reaction energy is that of a lower form of the product, to which no way was calculated."]}}]}, "La₂O₃": {"cell": "1.20 nm², 108 atoms before the gas, 1×1 k-points and 540 eV", "doubts": ["Some of these results are doubtful; see the notes after them."], "whole_molecule": {"held_by": "2 bonds between its Hf and the face's O and 2 hydrogen bonds between its N and the face's H", "shortest_distances_Å": {"its Hf to the face's O": 2.18, "its N to the face's H": 1.8}, "its_most_stretched_bond": "Hf–N, by 11%", "bader_charge_of_the_bound_molecule_e": -0.09, "binding_energy_eV": {"r²SCAN+rVV10": -2.3, "rev-vdW-DF2": -1.81, "optB88-vdW": -2.28, "HSE06-D3(BJ)": -2.55, "ωB97M-V": -2.39, "spread": "0.74 eV (32%)"}, "vibrations": "calculated"}, "fastest_reaction_by_r²SCAN+rVV10_at_250_C": {"equation": "O–H* + Hf(NEtMe)₄ → O–Hf(NEtMe)₃* + HNEtMe", "sort": "exchange of its NEtMe with the face's O–H", "lengths_at_its_top_Å": {"O–H, parting": 1.17, "H–N, forming": 1.37, "Hf–O, forming": 3.84}, "barrier_eV": {"r²SCAN+rVV10": 0.36, "rev-vdW-DF2": 0.26, "optB88-vdW": 0.31, "HSE06-D3(BJ)": 0.38, "ωB97M-V": 0.52, "spread": "0.26 eV (72%)"}, "reaction_energy_with_the_by_product_in_the_gas_eV": {"r²SCAN+rVV10": -2.13, "rev-vdW-DF2": -1.77, "optB88-vdW": -2.06, "HSE06-D3(BJ)": -2.42, "ωB97M-V": -2.2, "spread": "0.65 eV (31%)"}, "the_same_with_the_product_settled_to_a_lower_form_which_the_rates_do_not_use_eV": {"r²SCAN+rVV10": -2.47, "rev-vdW-DF2": -2.17, "optB88-vdW": -2.49, "HSE06-D3(BJ)": -2.74, "ωB97M-V": -2.49, "spread": "0.57 eV (23%)"}, "desorption_barrier_of_the_by_product_eV": {"r²SCAN+rVV10": 0.24, "rev-vdW-DF2": 0.15, "optB88-vdW": 0.35, "HSE06-D3(BJ)": 0.27, "ωB97M-V": 0.23, "spread": "0.20 eV (83%)"}, "vibrations": "calculated", "log10_prefactor_per_second_at_250_C": 12.0}, "other_reactions": [{"equation": "Hf(NEtMe)₄ → Hf(NEtMe)₃* + NEtMe*", "doubts": ["Some of these results are doubtful; see the notes after them."], "r²SCAN+rVV10": {"reaction_energy_eV": -1.48}, "notes_on_the_results": {"doubts": ["At 250 °C its product mostly falls back.", "On its path the molecule comes near its periodic image, so the values include that contact."]}}], "notes_on_the_results": {"doubts": ["The bound molecule comes within 2.8 Å of its periodic image, so its energy includes that contact."]}}}, "comparison": {"about": "These are calculated steps on ideal slabs, and no forecast of whether or where a film grows, even where the methods agree. A rule that we built on such steps called 22 of 50 published cases of selective deposition rightly (44%), where always saying “no selectivity” gets 25. What follows comes from the same states as the rates above. The precursor's uptake is how often an empty site gains it for at least a second. Where the bound molecule stays that long, every collision is assumed to count, less any that a calculated saddle before that state turns back. Otherwise it's the collisions times the chance of its likeliest reaction that leaves its central atom there. It has a range where a product can fall back or carry that atom off, or where the whole molecule, if it ignored its neighbours, would fill most sites but leaves within a second, as the further step that uses that state up takes a second or no time. Where r²SCAN+rVV10 has a by-product leave within that second, its calculated exit is the further step, and gives no range.", "log10_of_the_precursor's_uptake_on_Cu(111)_over_that_on_La₂O₃": {"r²SCAN+rVV10": [0.0, 0.0, 0.0], "rev-vdW-DF2": [0.0, -0.4, -1.4], "optB88-vdW": [0.0, 0.0, -0.3], "spread": [0.0, 0.4, 1.4]}, "at_250_C": "By r²SCAN+rVV10, on Cu(111) the precursor is taken up by reacting (Hf(NEtMe)₄ → C₁₂H₃₁HfN₄* + H*, by C–H scission), at about 10^4 s⁻¹. On Cu(111) that holds only if the H that it loses doesn't return. On La₂O₃ the precursor is taken up by reacting (O–H* + Hf(NEtMe)₄ → O–Hf(NEtMe)₃* + HNEtMe), at about 10^4 s⁻¹. Its calculated uptake is within tenfold on the two by all 3 methods. It's over 1 s⁻¹ on both by all 3 methods."}, "run_times": {"about": "Measured hours of all the calculations that this pair draws on, most of which other records share. A card is a GPU.", "programs": ["dft", "dft", "PET-MAD-S 1.6.0", "dft-python", "simple-dftd3 1.7"], "r²SCAN+rVV10": {"core_hours": 1230.38}, "rev-vdW-DF2": {"core_hours": 64.46}, "optB88-vdW": {"core_hours": 61.01}, "HSE06-D3(BJ)": {"core_hours": 33.14}, "ωB97M-V": {"core_hours": 104.25, "card_hours": 0.01}, "searches, and other runs": {"core_hours": 308.37, "card_hours": 0.11}}}